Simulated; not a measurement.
{"formula": "PrAs", "space_group": "Fm-3m", "property": "relaxed structure and ground state", "method": {"name": "vdW-DF-cx", "program": "VASP 6.6.1", "in_general": "The crystal is relaxed with density functional theory in VASP, a plane-wave PAW code, using vdW-DF-cx, a nonlocal van der Waals functional, with spin. DFT starts from a learned potential's guess (PET-MAD or PET-OMat) where that lies near the starting structure, and from the starting structure too where the guess goes far. A few collinear magnetic orders are tried wherever a moment survives, and the relaxation keeps the starting symmetry unless such an order lowers it. All this is at 0 K, for perfectly ordered crystals, without zero-point energy, spin–orbit coupling or a Hubbard U. VASP gives the energies, forces and stresses, and our own optimiser moves the atoms and the cell, with the stress corrected for the finite cutoff.", "caveats": ["Holding 4f in the core can leave false steps in formation energy against La and Lu, which keep it in the valence. We haven't measured them in vdW-DF-cx. A frozen 4f shell overstates the lanthanides' contraction. In our r²SCAN tests against measured cells, insulators' volumes were typically 2% too large with Pr or Nd and 1 to 2% too small with Dy to Tm, against 0.5% too large with Y, La or Lu.", "Our PAW files hold the 4f electrons of Pr in the core, as those of a trivalent ion, so its 4f moments and levels are left out unless a method treats that shell by name."]}, "notes": ["Pr is calculated as trivalent, with its 4f electrons held in the core, so their moment and levels are left out.", "Holding 4f in the core can leave false steps in formation energy against La and Lu, which keep it in the valence. We haven't measured them in vdW-DF-cx. A frozen 4f shell overstates the lanthanides' contraction. In our r²SCAN tests against measured cells, insulators' volumes were typically 2% too large with Pr or Nd and 1 to 2% too small with Dy to Tm, against 0.5% too large with Y, La or Lu."], "structure": {"cell": {"a": 6.017}, "sites": [["Pr", "4a", 0, 0, 0], ["As", "4b", 0.5, 0.5, 0.5]], "relaxed_in": "vdW-DF-cx", "starting_structure": "a measured one from the Crystallography Open Database", "before_relaxation": {"space_group": "Fm-3m", "cell": {"a": 5.997}, "sites": [["Pr", "4a", 0, 0, 0], ["As", "4b", 0.5, 0.5, 0.5]]}}, "values": {"volume_Å3_per_atom": 27.23, "density_g_per_cm3": 6.58, "formation_energy_eV_per_atom": -1.54, "band_gap_eV": 0.0, "magnetic_order_without_4f_moments": "none"}, "measured": ["Measured at an unlisted temperature: a = 5.997 Å (Wyckoff, Crystal Structures, volume 1, 1963; COD 9008698). The relaxed volume is 1.0% larger."], "notes_on_the_results": {"notes": ["Relaxed PrAs: space group Fm-3m, 2 atoms in the primitive cell, 27.23 Å³ per atom, 6.58 g/cm³", "Neighbours: Pr has 6 As at 3.01 Å [PrAs₆ octahedron]. As has 6 Pr at 3.01 Å.", "Formation energy: −1.540 eV per atom, from double hcp Pr (space group P6_3/mmc) and grey As (space group R-3m).", "Magnetism: no moments. No lower state came from starting with parallel spins. Pr's 4f moment is left out, since its 4f electrons are held in the core.", "Band gap (vdW-DF-cx): none, so it is a metal. Its electrons could fill whole bands, but these overlap the next by at least 0.76 eV. The density of states at the Fermi level, averaged over about 0.1 eV, is 0.12 per eV per atom."]}, "run_times": {"this_calculation": ["VASP, vdW-DF-cx single point, 3 runs (2 atoms, light settings): from 12 s (9×9×9 k-mesh) to 15 s (9×9×9 k-mesh, spin-polarised) on 16 vCPUs, summing to 42 s.", "The learned potential PET-OMat, finite-difference Hessian to precondition DFT's relaxation, 2 runs (2 atoms): 10 to 13 s each on 4 vCPUs (AMD EPYC).", "VASP, vdW-DF-cx relaxation, 2 runs (2 atoms, 3 steps): 54 s (1,024 k-points) and 58 s (2,000 k-points) on 16 vCPUs (AMD EPYC).", "VASP, vdW-DF-cx single point with band energies (2 atoms, 9×9×9 k-mesh, bands at 83 k-points): 24 s on 16 vCPUs (AMD EPYC).", "Together these used 49 vCPU-minutes."]}}